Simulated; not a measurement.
{"material": "amorphous SiO₂/largely crystalline HfO₂ with an oxide layer of 50% Eu and 50% Lu, at 10.9×10¹⁴ cations/cm²", "family": "thinner and thicker dipole layers between amorphous silica and largely crystalline hafnia", "design": {"dopant": "Eu", "codopant": "Lu", "share": 50, "cations": 12}, "added_cations_1e14_per_cm2": {"Eu": 5.44, "Lu": 5.44}, "method": "Learned potentials made this structure. NEP89 quenched the two films, and PET-MAD relaxed them, and then, with every mass set to 25 u, melted the middle of the stack at 5000 K, held it at 3200 K for 4.5 ps, cooled it to 1400 K in 9 ps and then to 100 K, and relaxed it. r²SCAN in VASP at 420 eV (PAW, Γ point, dipole correction) then relaxed it for up to 12 steps, towards 0.12 eV/Å. Atoms tagged 0 stayed where the potentials put them, and those tagged 2 moved as one body. A threshold shift is the vacuum step of a blank, which is the same stack with a layer of HfO₂, less this stack's. The learned potential is poor for open 4f shells, so it melted Y in place of Eu, and only the DFT relaxation tells the two apart. There Eu is trivalent, with its 4f electrons held in the core, so their levels are left out of the gap. Our DFT code has no PAW file of Eu, Gd or Yb with 4f in the core, so VASP calculated these cells. The undoped ones are our DFT code's. The blank's layer has as many cations as this one. What HSE06 adds to the blank is taken from a blank with eight. No cell was tested for whether bonds still join the silica to the hafnia.", "check_against_measurements": "At this dose the method failed its check. With La, Al and Y, mean shifts from the blank were 0.37 V off, where predicting no shift gives 0.29, though the three came out in the measured order. From the stack with no layer, which wasn't the check's zero, they were 0.20 V off. The measured values were interpolated or scaled from other doses, and the other elements and quantities are unchecked at this one. No measured shift was compared for Eu. No measured shift was compared for Lu.", "limits": "There is no silicon channel, gate metal or fixed charge, and the layer was put at the interface by hand. The potentials have no explicit long-range electrostatics. PET-MAD's energies favour large dipoles more than r²SCAN's do, so it probably exaggerates differences between layers. The slab's free faces can set its gap. The melt's height is fixed by an assumed volume for each oxide, which the added thickness mostly repeats.", "note": "This is one small glass. Its step scatters from glass to glass by 0.6 to 1.2 V, depending on the layer, so only the mean of many is a prediction. A state's shares are of its weight inside VASP's PAW spheres, and another division would give other shares.", "zero_of_the_shifts": "The blank only adds HfO₂ to HfO₂, which should shift nothing, yet its vacuum step lies 0.41 ± 0.05 V from that of the stack with no layer, for an unknown cause. So the zero of these shifts is unsure by about that much, and those from the blank were mostly more negative than the measured ones.", "threshold_shift_of_all_cells_V": {"mean": -0.545, "standard_error": 0.083, "cells": 128, "mean_from_the_stack_with_no_layer": -0.135}, "r2SCAN": {"vacuum_step_hafnia_less_silica_eV": -1.772, "slab_gap_eV": 3.738, "highest_filled_state_shares": {"O": 0.95, "Si": 0.0, "Hf": 0.0, "Lu": 0.04, "Eu": 0.0}, "lowest_empty_state_shares": {"O": 0.18, "Si": 0.0, "Hf": 0.82, "Lu": 0.0, "Eu": 0.0}, "threshold_shift_V": 0.66, "largest_force_left_eV_per_angstrom": 0.662, "dopants": {"Eu": {"effective_coordination_number": 6.09, "oxygen_bond_angstrom": 2.335, "share_of_its_oxygens_on_Si": 0.39, "share_of_its_oxygens_on_Hf": 0.57}, "Lu": {"effective_coordination_number": 5.31, "oxygen_bond_angstrom": 2.186, "share_of_its_oxygens_on_Si": 0.68, "share_of_its_oxygens_on_Hf": 0.32}}, "Si_O_Si_bridges": 37, "oxygens_on_one_Si": 22, "O_O_bonds": 0}, "structure_from_the_learned_potentials": {"cell_angstrom": [10.5, 10.5, 31.0], "elements": "O O O Si O Si Si Si O O O O O O Si O Si Si O O O O O O Si O Si O O Si Si Si O Si O O O Si Si O O O O O O O O Si O O O Si O Si O O O O O O Si O Si O Si O Si O Si O Si O O O O O O O Hf O O O O O O Hf Hf Hf O Hf O Hf O O Hf O O O O O O O O O O Hf O O Hf O O O O Hf O Hf Hf O O O O Hf O Hf O O Hf O O O Hf Hf O O Hf Hf Hf Hf O Hf Hf O O Hf O Lu O O Lu O O O O Eu Eu O Eu O O Lu O Lu Lu Eu O O O O Eu O O O Eu Lu", "tags": "101000111111111001111000110001010101111100111011101011100000001001110000112112112122122211111222121211211222112211112222212112211111212222212221111111111111111111111111111111", "positions_angstrom": [[4.687, 8.228, 11.763], [4.009, 0.845, 6.086], [1.437, 1.118, 14.329], [4.506, 9.771, 6.201], [3.148, 3.468, 6.553], [2.521, 4.906, 7.15], [3.415, 4.831, 10.083], [8.968, 5.575, 14.855], [5.79, 0.12, 12.736], [9.111, 7.181, 15.097], [10.454, 5.04, 15.193], [10.458, 0.571, 12.098], [2.267, 1.993, 11.961], [8.224, 5.357, 13.406], [4.968, 0.907, 16.528], [4.399, 2.02, 8.446], [7.486, 9.611, 6.392], [5.43, 2.692, 9.496], [0.851, 7.283, 13.57], [2.277, 9.878, 12.725], [5.962, 1.71, 10.645], [7.993, 0.663, 6.251], [10.472, 0.589, 6.635], [8.596, 8.468, 5.978], [8.292, 3.1, 9.258], [6.412, 6.244, 11.584], [9.773, 7.464, 6.534], [3.448, 8.718, 5.49], [9.188, 4.302, 8.663], [6.39, 0.32, 11.305], [3.411, 1.947, 7.148], [6.649, 5.94, 13.196], [0.634, 7.739, 5.644], [1.518, 0.78, 12.733], [2.069, 1.305, 7.807], [2.368, 4.225, 13.62], [10.083, 3.136, 17.273], [9.339, 9.835, 11.856], [1.787, 3.545, 12.273], [8.384, 3.127, 10.832], [2.666, 6.396, 6.442], [0.243, 10.16, 9.031], [9.412, 8.803, 10.63], [4.622, 3.817, 10.326], [0.242, 3.324, 12.741], [9.349, 5.873, 6.461], [6.059, 9.747, 10.15], [10.19, 8.134, 14.323], [1.323, 7.95, 10.206], [8.902, 1.745, 8.529], [6.736, 3.275, 8.744], [9.834, 4.478, 7.175], [3.842, 6.234, 10.775], [10.206, 1.573, 17.846], [2.081, 4.385, 10.896], [1.863, 9.152, 7.33], [10.144, 7.732, 8.111], [6.03, 9.548, 5.619], [9.42, 3.087, 6.369], [0.948, 4.583, 7.324], [9.185, 1.55, 6.929], [3.348, 5.159, 8.507], [5.271, 7.083, 10.77], [7.209, 9.273, 7.955], [2.166, 7.961, 6.215], [3.785, 1.838, 17.173], [0.067, 8.582, 9.459], [8.956, 2.533, 14.748], [1.078, 0.036, 7.691], [4.611, 9.432, 7.799], [5.838, 8.989, 8.753], [5.655, 7.423, 9.142], [1.596, 5.131, 19.097], [4.551, 5.942, 19.349], [1.614, 4.3, 25.458], [7.735, 10.342, 20.872], [8.498, 7.383, 21.027], [4.053, 0.791, 25.508], [5.885, 9.571, 21.233], [8.198, 3.462, 20.927], [1.649, 2.554, 23.501], [1.455, 3.072, 20.806], [1.613, 0.8, 25.454], [6.865, 7.795, 25.459], [10.326, 0.634, 21.885], [5.49, 4.294, 23.985], [0.242, 4.297, 23.982], [8.158, 6.043, 25.082], [3.287, 4.475, 21.771], [3.454, 2.329, 21.496], [2.678, 7.02, 21.185], [1.554, 5.21, 21.084], [6.616, 7.332, 17.334], [4.055, 4.293, 25.509], [5.49, 0.792, 23.986], [9.303, 0.796, 25.51], [4.486, 2.886, 19.854], [1.651, 9.545, 23.5], [9.837, 1.528, 19.419], [9.306, 4.295, 25.508], [7.374, 2.323, 18.556], [0.382, 8.076, 21.916], [9.622, 2.548, 23.692], [7.368, 5.528, 19.734], [10.219, 4.627, 21.825], [8.157, 9.543, 25.084], [9.627, 9.548, 23.695], [4.374, 2.543, 23.695], [2.207, 9.075, 21.331], [3.962, 9.205, 20.144], [6.9, 6.046, 23.499], [9.625, 6.046, 23.689], [5.513, 7.711, 21.929], [7.891, 2.747, 16.453], [8.928, 0.915, 17.05], [8.063, 5.444, 21.66], [8.156, 2.545, 25.085], [4.375, 9.542, 23.692], [6.901, 9.54, 23.501], [6.865, 4.297, 25.455], [1.615, 7.794, 25.452], [10.023, 2.478, 21.133], [1.651, 6.042, 23.496], [7.882, 7.287, 18.885], [8.052, 4.84, 16.013], [4.375, 6.043, 23.692], [0.239, 0.799, 23.985], [5.114, 0.863, 21.861], [6.399, 8.685, 19.47], [5.98, 4.64, 21.718], [9.562, 9.304, 20.931], [6.429, 3.688, 19.577], [9.307, 7.793, 25.505], [0.98, 9.317, 19.813], [0.242, 7.794, 23.98], [5.493, 7.792, 23.985], [2.906, 6.042, 25.081], [2.905, 2.545, 25.084], [4.055, 7.792, 25.509], [4.516, 6.073, 21.264], [2.906, 9.542, 25.083], [6.899, 2.544, 23.502], [6.862, 0.794, 25.455], [0.433, 5.208, 17.443], [9.327, 9.035, 13.252], [5.22, 8.943, 13.781], [5.68, 4.943, 13.998], [3.345, 7.979, 14.311], [6.023, 5.744, 16.016], [2.734, 9.17, 17.395], [0.335, 9.09, 15.476], [1.079, 0.803, 17.566], [4.05, 6.084, 16.625], [2.446, 6.014, 15.04], [2.424, 7.833, 12.017], [9.057, 9.066, 18.898], [0.487, 8.582, 17.673], [2.576, 0.668, 20.933], [1.34, 6.802, 16.754], [8.933, 2.335, 12.593], [4.466, 10.404, 15.337], [2.956, 0.374, 18.682], [2.406, 9.754, 15.194], [3.673, 4.23, 17.905], [5.916, 4.185, 17.623], [9.645, 6.578, 18.182], [6.294, 1.693, 16.02], [8.055, 0.343, 11.646], [7.47, 0.152, 18.613], [5.324, 10.423, 17.823], [6.505, 7.31, 14.095], [1.996, 4.153, 16.472], [4.597, 7.977, 18.168], [0.718, 3.034, 15.026]]}, "structure_after_r2SCAN": {"cell_angstrom": [10.5, 10.5, 31.0], "elements": "O O O Si O Si Si Si O O O O O O Si O Si Si O O O O O O Si O Si O O Si Si Si O Si O O O Si Si O O O O O O O O Si O O O Si O Si O O O O O O Si O Si O Si O Si O Si O Si O O O O O O O Hf O O O O O O Hf Hf Hf O Hf O Hf O O Hf O O O O O O O O O O Hf O O Hf O O O O Hf O Hf Hf O O O O Hf O Hf O O Hf O O O Hf Hf O O Hf Hf Hf Hf O Hf Hf O O Hf O Lu O O Lu O O O O Eu Eu O Eu O O Lu O Lu Lu Eu O O O O Eu O O O Eu Lu", "tags": "101000111111111001111000110001010101111100111011101011100000001001110000112112112122122211111222121211211222112211112222212112211111212222212221111111111111111111111111111111", "positions_angstrom": [[4.778, 8.156, 11.738], [4.009, 0.845, 6.086], [1.442, 1.089, 14.194], [4.506, 9.771, 6.201], [3.148, 3.468, 6.553], [2.521, 4.906, 7.15], [3.409, 4.798, 10.066], [8.974, 5.534, 14.717], [5.819, 0.024, 12.737], [9.104, 7.143, 14.99], [10.45, 4.979, 15.041], [10.429, 0.51, 12.025], [2.228, 1.933, 11.792], [8.304, 5.313, 13.243], [4.925, 0.81, 16.347], [4.399, 2.02, 8.446], [7.486, 9.611, 6.392], [5.425, 2.674, 9.502], [0.768, 7.23, 13.391], [2.272, 9.84, 12.608], [5.921, 1.702, 10.676], [7.993, 0.663, 6.251], [10.472, 0.589, 6.635], [8.596, 8.468, 5.978], [8.28, 3.1, 9.243], [6.451, 6.119, 11.457], [9.773, 7.464, 6.534], [3.448, 8.718, 5.49], [9.188, 4.302, 8.663], [6.362, 0.304, 11.301], [3.411, 1.947, 7.148], [6.699, 5.764, 13.047], [0.634, 7.739, 5.644], [1.499, 0.732, 12.601], [2.069, 1.305, 7.807], [2.348, 4.098, 13.521], [9.941, 3.102, 17.18], [9.288, 9.819, 11.769], [1.748, 3.465, 12.169], [8.331, 3.127, 10.816], [2.666, 6.396, 6.442], [0.243, 10.16, 9.031], [9.379, 8.768, 10.565], [4.61, 3.792, 10.33], [0.208, 3.234, 12.642], [9.349, 5.873, 6.461], [6.021, 9.762, 10.133], [10.13, 8.098, 14.149], [1.336, 7.944, 10.109], [8.902, 1.745, 8.529], [6.724, 3.249, 8.729], [9.834, 4.478, 7.175], [3.872, 6.19, 10.751], [10.135, 1.523, 17.695], [2.053, 4.374, 10.84], [1.863, 9.152, 7.33], [10.144, 7.732, 8.111], [6.03, 9.548, 5.619], [9.42, 3.087, 6.369], [0.948, 4.583, 7.324], [9.185, 1.55, 6.929], [3.348, 5.159, 8.507], [5.31, 7.015, 10.727], [7.209, 9.273, 7.955], [2.166, 7.961, 6.215], [3.731, 1.764, 16.914], [0.059, 8.581, 9.429], [8.913, 2.52, 14.658], [1.078, 0.036, 7.691], [4.611, 9.432, 7.799], [5.838, 8.989, 8.753], [5.655, 7.423, 9.142], [1.489, 5.033, 18.934], [4.504, 5.788, 19.152], [1.529, 4.18, 25.21], [7.623, 10.19, 20.647], [8.401, 7.266, 20.82], [3.968, 0.671, 25.259], [5.756, 9.434, 20.975], [8.132, 3.38, 20.726], [1.564, 2.434, 23.253], [1.367, 2.962, 20.603], [1.528, 0.68, 25.206], [6.781, 7.675, 25.21], [10.239, 0.514, 21.669], [5.406, 4.174, 23.736], [0.157, 4.177, 23.734], [8.074, 5.923, 24.834], [3.211, 4.346, 21.543], [3.373, 2.205, 21.265], [2.601, 6.908, 20.954], [1.472, 5.105, 20.894], [6.553, 7.235, 17.073], [3.971, 4.173, 25.26], [5.405, 0.672, 23.737], [9.218, 0.676, 25.262], [4.424, 2.717, 19.648], [1.566, 9.425, 23.252], [9.756, 1.39, 19.26], [9.221, 4.175, 25.26], [7.38, 2.272, 18.403], [0.287, 7.957, 21.689], [9.537, 2.428, 23.444], [7.273, 5.416, 19.531], [10.148, 4.508, 21.615], [8.072, 9.423, 24.835], [9.542, 9.428, 23.446], [4.289, 2.423, 23.446], [2.1, 8.985, 21.081], [3.847, 9.096, 19.933], [6.816, 5.926, 23.251], [9.54, 5.926, 23.441], [5.412, 7.587, 21.698], [7.825, 2.736, 16.323], [8.907, 0.845, 16.857], [7.982, 5.339, 21.437], [8.071, 2.425, 24.837], [4.29, 9.422, 23.444], [6.817, 9.42, 23.253], [6.78, 4.177, 25.207], [1.53, 7.674, 25.204], [9.951, 2.369, 20.934], [1.566, 5.922, 23.248], [7.765, 7.161, 18.673], [8.034, 4.817, 15.862], [4.291, 5.923, 23.444], [0.154, 0.679, 23.736], [5.012, 0.732, 21.64], [6.28, 8.515, 19.249], [5.888, 4.522, 21.499], [9.447, 9.187, 20.712], [6.362, 3.582, 19.395], [9.222, 7.673, 25.256], [0.856, 9.22, 19.605], [0.157, 7.674, 23.732], [5.409, 7.672, 23.737], [2.821, 5.922, 24.832], [2.82, 2.424, 24.835], [3.97, 7.672, 25.26], [4.415, 5.941, 21.054], [2.822, 9.422, 24.834], [6.814, 2.423, 23.254], [6.777, 0.674, 25.207], [0.343, 5.121, 17.297], [9.194, 8.99, 13.145], [5.26, 8.81, 13.714], [5.812, 4.681, 13.824], [3.345, 7.937, 14.213], [5.981, 5.604, 15.806], [2.617, 9.146, 17.172], [0.333, 9.077, 15.239], [1.062, 0.872, 17.408], [4.024, 5.935, 16.42], [2.359, 5.939, 14.878], [2.438, 7.764, 11.916], [8.918, 8.929, 18.711], [0.35, 8.508, 17.446], [2.482, 0.567, 20.679], [1.302, 6.705, 16.661], [8.892, 2.303, 12.537], [4.451, 10.296, 15.169], [2.915, 0.303, 18.451], [2.399, 9.712, 15.016], [3.604, 4.066, 17.716], [5.947, 4.042, 17.394], [9.514, 6.457, 17.983], [6.324, 1.504, 15.941], [8.03, 0.347, 11.563], [7.335, 0.074, 18.34], [5.155, 10.334, 17.678], [6.451, 7.095, 13.995], [1.869, 4.028, 16.342], [4.465, 7.838, 17.915], [0.658, 2.948, 14.908]]}, "run_times": ["melt and quench of 2 cells with the learned potential PET-MAD, 64 runs (174 atoms): 2,977 to 5,186 s each on 4 vCPUs (AMD EPYC, Intel Xeon).", "r²SCAN relaxation in VASP, 128 runs (174 atoms): 2,202 to 7,858 s each on 16 vCPUs (AMD EPYC, Intel Xeon).", "HSE06 single point in VASP, 4 runs (174 atoms): 1,638 to 2,605 s each on 16 vCPUs (AMD EPYC, Intel Xeon)."]}